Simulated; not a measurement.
{"formula": "Y2Au4GaAl3", "space_group": "P-4m2", "property": "Mössbauer parameters", "of": {"nucleus": "197Au"}, "method": {"name": "r²SCAN", "program": "dft", "known_error": "Those of linear gold(I) were 11 to 38% too small, and those of square-planar gold(III) up to 1.9 mm/s off, most of all where the measured one is near zero."}, "notes": ["Spin–orbit coupling is left out, which can move the gradients at and beside Au. In our tests it moved some heavy elements' by next to nothing, and Bi's in Bi₂Se₃ by over half.", "The line was fitted to shifts from −1.47 to +2.45 mm/s, so one outside that range may be further off."], "caution": "Some of these results are doubtful; see the notes after them.", "values": {"sites": {"Au1": {"isomer_shift_mm_per_s": null, "quadrupole_splitting_mm_per_s": -1.11, "Vzz_1e21_V_per_m2": -10.5, "asymmetry": 0, "Vzz_axis": "along c"}, "Au2": {"isomer_shift_mm_per_s": null, "quadrupole_splitting_mm_per_s": -1.15, "Vzz_1e21_V_per_m2": -10.9, "asymmetry": 0, "Vzz_axis": "along c"}, "Au3": {"isomer_shift_mm_per_s": null, "quadrupole_splitting_mm_per_s": 0.63, "Vzz_1e21_V_per_m2": 5.86, "asymmetry": 0.2, "Vzz_axis": "along c (towards a neighbouring Al)"}}}, "structure": {"cell": {"a": 4.31, "c": 10.487}, "sites": [["Y", "2g", 0, 0.5, 0.2501], ["Au", "1a", 0, 0, 0], ["Au", "1b", 0.5, 0.5, 0], ["Au", "2g", 0, 0.5, 0.6352], ["Ga", "1c", 0.5, 0.5, 0.5], ["Al", "1d", 0, 0, 0.5], ["Al", "2g", 0, 0.5, 0.8689]], "relaxed_in": "r²SCAN", "starting_structure": "a calculated one from the Alexandria database"}, "ground_state": {"method": "r²SCAN", "program": "dft", "energy_above_hull_meV_per_atom": 9, "magnetic_order": "none"}, "notes_on_the_results": {"notes": ["The parameters are for atoms at rest. Velocities are for the γ ray of 77.3 keV. The splitting has the sign of eQVzz, for the ground level's tabulated quadrupole moment Q of +547 mb (Stone, IAEA, INDC(NDS)-0833, 2021). A site's number counts its element's sites in the structure's order.", "At Au1 the isomer shift comes out as +3.95 mm/s.", "At Au2 the isomer shift comes out as +3.96 mm/s.", "At Au2, a coarser mesh of k-points changes the quadrupole splitting by 0.06 mm/s.", "At Au3 the isomer shift comes out as +5.22 mm/s.", "By Löwdin's projections in the DFT code, Au1's d orbitals hold 9.60 electrons, and dxy + dx²−y² − (dxz + dyz)/2 − dz² is +0.02, with z along the axis of Vzz; Au2's d orbitals hold 9.59 electrons, and dxy + dx²−y² − (dxz + dyz)/2 − dz² is +0.02, with z along the axis of Vzz; Au3's d orbitals hold 9.53 electrons, and dxy + dx²−y² − (dxz + dyz)/2 − dz² is 0.00, with z along the axis of Vzz. These counts move charge from anions to cations, so they compare only between sites with like neighbours, and to about 0.03 electron. A positive imbalance makes Vzz more positive, but uneven p orbitals, which aren't counted, often outweigh it.", "The isomer shift is against a source in Pt, from the density at the nucleus by a straight line that is fitted to the measured shifts of 12 sites. It misses those by nearly a fifth of their range, so the shift isn't given as a value."]}, "run_times": {"this_property": ["r²SCAN single point with electric field gradients (10 atoms, 2,000 k-points): 3.3 min on 4 vCPUs (Intel Xeon).", "r²SCAN single point with electric field gradients on a coarser k-mesh as a check (10 atoms, 968 k-points): 90 s on 4 vCPUs (Intel Xeon).", "r²SCAN single point (10 atoms, 432 k-points): 34 s on 4 vCPUs (AMD EPYC).", "Together these used 21 vCPU-minutes."]}}